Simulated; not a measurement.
{"formula": "MgCd3Te4", "space_group": "Amm2", "property": "quasiparticle band gap", "method": {"name": "G₀W₀ from r²SCAN, without phonons or spin–orbit coupling, but for the values that name the coupling", "program": "dft", "known_error": "In our tests on 16 semiconductors with heavy atoms, none an oxide, G₀W₀ from r²SCAN missed the measured band gap by 0.2 eV on average without spin–orbit coupling, and by 0.13 with it."}, "notes": ["For the gap with spin–orbit coupling, each band edge is moved as the coupling moves it in r²SCAN.", "The DFT code gives the quasiparticle levels, and our own scripts extrapolate them in plane waves and k-points and interpolate them onto a denser mesh of k-points."], "structure": {"cell": {"a": 4.596, "b": 9.184, "c": 12.992}, "sites": [["Mg", "2a", 0, 0, 0], ["Cd", "2a", 0, 0, 0.498], ["Cd", "4e", 0.5, 0.2488, 0.249], ["Te", "2b", 0.5, 0, 0.1212], ["Te", "2b", 0.5, 0, 0.6239], ["Te", "4d", 0, 0.247, 0.8752]], "relaxed_in": "r²SCAN+rVV10", "starting_structure": "a calculated one, made by putting other elements into a structure from the Materials Project or the Crystallography Open Database and relaxing it with the learned potential PET-OMat"}, "values": {"band_gap_eV": 2.21, "gap_type": "direct", "valence_top_at": "Γ", "conduction_bottom_at": "Γ", "least_direct_gap_eV": 2.21, "numerical_error_eV": 0.06, "quasiparticle_weight_at_valence_top": 0.78, "quasiparticle_weight_at_conduction_bottom": 0.8, "gap_between_the_same_states_in_r²SCAN_eV": 1.58, "gap_between_the_same_states_with_bare_exchange_eV": 6.9, "band_gap_with_spin_orbit_eV": 1.96, "least_direct_gap_with_spin_orbit_eV": 1.96}, "ground_state": {"method": "r²SCAN+rVV10", "program": "dft", "energy_above_hull_meV_per_atom": 2, "band_gap_eV": 1.53, "band_gap_with_spin_orbit_eV": 1.28, "magnetic_order": "none"}, "notes_on_the_results": {"notes": ["G₀W₀ starts from r²SCAN without rVV10, whose gap on this structure is 1.58 eV.", "On 45 k-points, with the screening and the empty bands cut off at 100 eV, G₀W₀'s gap is an unconverged 2.13 eV. Extrapolating the mesh, from 12 and 45 points, changes that by +0.03 eV. Extrapolating the basis, by runs with harder PAW files and cutoffs of up to 260 eV on a coarser mesh, and by a remainder that is fitted to higher cutoffs in small cells, changes it by +0.06 eV. The numerical error is about ±0.06 eV, mostly from the basis."]}, "run_times": {"this_property": ["G₀W₀@r²SCAN quasiparticle energies with their ground state, 4 runs (8 atoms): from 13 s (2 k-points, 690 bands, 100 eV screening cutoff) to 53 s (12 k-points, 690 bands, 100 eV screening cutoff) on 4 vCPUs (AMD EPYC), summing to 2.1 min.", "G₀W₀@r²SCAN quasiparticle energies with their ground state, 2 runs (8 atoms): 43 s (2 k-points, 2,678 bands, 260 eV screening cutoff) and 59 s (45 k-points, 690 bands, 100 eV screening cutoff) on 16 vCPUs (AMD EPYC).", "r²SCAN+rVV10 single point with band energies (8 atoms, 32 k-points, bands at 14 k-points): 15 s on 4 vCPUs (AMD EPYC).", "r²SCAN single point, 2 runs (8 atoms): 6 s (32 k-points) and 13 s (128 k-points) on 4 vCPUs (AMD EPYC).", "r²SCAN single point with band energies, 2 runs (8 atoms, 32 k-points): 6 s (bands at 10 k-points) and 23 s (bands at 63 k-points) on 4 vCPUs (Intel Xeon 6975P-C).", "r²SCAN+SOC single point with band energies (8 atoms, 32 k-points, with a search for the band edges over many further k-points): 17 s on 16 vCPUs (AMD EPYC).", "Together these used 44 vCPU-minutes."]}}